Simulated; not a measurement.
{"formula": "Cu2GaCrO4", "space_group": "P-3m1", "property": "lattice thermal conductivity", "of": {"temperature_K": 300}, "method": {"name": "the phonons' Boltzmann equation with three-phonon, four-phonon and isotope scattering but none by spins, and wave-like tunnelling between branches, on forces from r²SCAN+U", "program": "The DFT code, phono3py 4.13 and FourPhonon 1.3, with our own scripts for the force constants", "known_error": "In our test of r²SCAN near 300 K on 44 crystals that are bonded in three dimensions, it lay typically 13% above single crystals' measured values and 50% above polycrystals', and one in ten was off by a factor of 2. None of those was a metal or a magnet, or held hydrogen."}, "notes": ["The conductivity is a mean over directions, for the perfect lattice as it is at 0 K, whether or not that survives to this temperature.", "The force constants were fitted to the forces in 28 randomly displaced supercells, with Born charges found by perturbation theory with PBEsol+U, on the crystal as relaxed in that, with a U of 2.8 eV on Cr.", "The strongest bonds set the cubic forces' share, which says little of a loosely held atom.", "The carriers' medians are weighted by the heat that each mode carries, and that of the free path needn't be the product of the other two. These medians follow whichever modes still carry the heat, so more scattering can raise them.", "Branches are counted from the lowest at each wavevector.", "The phonons' mesh has 1,445 wavevectors, and a listed mode's share of the heat is that of all its equivalent wavevectors together. The modes nearest Γ also stand for the longer waves that the mesh misses, so their shares, and those of the lowest frequencies, depend on the mesh.", "Tunnelling between branches is in the conductivity, and is left out of the shares of the heat and of the medians.", "The grains' walls are taken to scatter every phonon. The values by axis within one grain include tunnelling.", "The crystal is taken as perfectly ordered, and any mixing of its elements on one kind of site, as in a solid solution, would usually lower the conductivity, and greatly if their masses differ widely.", "An element's sites are numbered in the order in which the structure lists them.", "The heat capacity and the diffusivity too are the vibrations' alone.", "Wavevectors q are in the reciprocal axes of the conventional cell.", "The remaining notes are on the crystal's structure and ground state.", "In our tests on oxides, the gap in r²SCAN with a U missed measured ones by 0.5 eV on average, and was about as often too wide as too narrow.", "r²SCAN+U can choose the wrong magnetic order, or give one to a crystal that really has none."], "caution": "The crystal's structure or ground state is in some doubt; see the notes after the results.", "structure": {"cell": {"a": 2.969, "c": 11.415}, "sites": [["Cu", "2d", "1/3", "2/3", 0.2505], ["Ga", "1a", 0, 0, 0], ["Cr", "1b", 0, 0, 0.5], ["O", "2d", "1/3", "2/3", 0.0883], ["O", "2d", "1/3", "2/3", 0.4112]], "relaxed_in": "r²SCAN+U (U = 1 eV on Cr)", "starting_structure": "a calculated one from the Open Quantum Materials Database"}, "values": {"conductivity_W_per_m_K": 40, "conductivity_by_axis_W_per_m_K": {"a": 33, "b": 33, "c": 54}, "isotopically_pure_conductivity_W_per_m_K": 41, "conductivity_in_100_nm_grains_W_per_m_K": 17, "conductivity_by_axis_within_one_100_nm_grain_W_per_m_K": {"a": 16, "b": 16, "c": 20}, "frequency_below_which_heat_is_carried_in_100_nm_grains_cm-1": {"50%": 143, "90%": 300}, "percent_of_heat_by_the_lowest_three_branches_in_100_nm_grains": 24, "lattice_thermal_diffusivity_mm2_per_s": 14, "isochoric_heat_capacity_MJ_per_m3_K": 2.88, "heat_carriers": {"median_free_path_nm": 170, "median_speed_km_per_s": 3.6, "median_lifetime_ps": 42, "percent_of_heat_capacity_that_carries_half_the_heat": 0.83}, "frequency_below_which_heat_is_carried_cm-1": {"50%": 69, "90%": 217}, "percent_of_heat_by_frequency_cm-1": {"0 to 50": 27, "50 to 100": 34, "100 to 150": 15, "150 to 200": 11, "200 to 250": 7, "250 to 300": 3, "over 300": 4}, "percent_of_heat_by_branch": {"1": 21, "2": 16, "3": 11, "4": 7, "5": 16, "6": 3, "7 to 24": 25}, "modes_that_carry_the_most_heat": [{"branch": 1, "at": "q = (1/17, 0, 0)", "equivalent_wavevectors": 6, "frequency_cm-1": 18, "speed_km_per_s": 2.5, "lifetime_ps": 850, "percent_of_heat": 5.0}, {"branch": 3, "at": "q = (1/17, 0, 1/5)", "equivalent_wavevectors": 6, "frequency_cm-1": 63, "speed_km_per_s": 7.1, "lifetime_ps": 92, "percent_of_heat": 3.5}, {"branch": 3, "at": "q = (1/17, 0, 0)", "equivalent_wavevectors": 6, "frequency_cm-1": 47, "speed_km_per_s": 5.7, "lifetime_ps": 100, "percent_of_heat": 3.2}, {"branch": 5, "at": "q = (0, 0, 1/5)", "equivalent_wavevectors": 2, "frequency_cm-1": 54, "speed_km_per_s": 9.1, "lifetime_ps": 160, "percent_of_heat": 3.2}, {"branch": 4, "at": "q = (0, 1/17, 1/5)", "equivalent_wavevectors": 6, "frequency_cm-1": 62, "speed_km_per_s": 7.2, "lifetime_ps": 74, "percent_of_heat": 2.9}, {"branch": 2, "at": "q = (0, 0, 1/5)", "equivalent_wavevectors": 2, "frequency_cm-1": 14, "speed_km_per_s": 2.4, "lifetime_ps": 2100, "percent_of_heat": 2.9}, {"branch": 1, "at": "q = (0, 0, 1/5)", "equivalent_wavevectors": 2, "frequency_cm-1": 14, "speed_km_per_s": 2.4, "lifetime_ps": 2100, "percent_of_heat": 2.9}, {"branch": 2, "at": "q = (1/17, 0, 1/5)", "equivalent_wavevectors": 6, "frequency_cm-1": 41, "speed_km_per_s": 4.1, "lifetime_ps": 150, "percent_of_heat": 1.9}], "heat_capacity_weighted_anharmonic_linewidth_percent_of_frequency": 1.1, "cubic_forces_at_classical_thermal_displacements_percent_of_harmonic": 16, "four_phonon_percent_of_heat_carrying_phonons_scattering": 11, "tunnelling_percent_of_conductivity": 1}, "ground_state": {"method": "r²SCAN+U", "program": "dft", "energy_above_hull_meV_per_atom": 0, "magnetic_order": "antiferromagnetic"}, "notes_on_the_results": {"notes": ["The forces are those of the antiferromagnetic state that was calculated, at 0 K. Its spins then have less symmetry than the crystal, so the fit averages the force constants over their domains, and misses the harmonic forces by 2.8%. Heat that the spins carry is left out, and so is their scattering of phonons. That scattering would lower the lattice's part, above all where the spins are disordered. In our test at 300 K, MnF₂, MnO and MnTe, and NiO and Fe₂O₃ with a U, came out at 0.7 to 1.4 times their measured conductivities, but Cr₂O₃ at 3.4 times.", "The conductivity would be 18% higher without four-phonon scattering, and unchanged in the relaxation-time approximation.", "Our own correction for the longest sound waves, which phono3py's mesh samples poorly, gives 12% of the conductivity.", "By the fitted force constants, the lowest optical mode at Γ is 57 cm⁻¹, moving the atoms mostly perpendicular to c, with 36% of its kinetic energy on Ga, 32% on Cr and 32% on O (18% on O2 and 14% on O1); and the lowest mode of the waves that double the cell, at A, is 34 cm⁻¹, moving the atoms mostly perpendicular to c, with 51% of its kinetic energy on Ga, 27% on Cu and 22% on O (22% on O1). Under 40 cm⁻¹ the fit can be off by tens of cm⁻¹, and can hide a weak instability. A mode can be low because its atoms are heavy, so these shares needn't show which atom is held most loosely.", "A separate calculation of its harmonic spectrum, by frozen waves, found no imaginary mode at its own wavevectors.", "The remaining notes are on the crystal's structure and ground state.", "In its magnetic order, a distortion shifts atoms by up to 0.01 Å, which is averaged out in the structure that is given."]}, "run_times": {"this_property": ["Drawing of randomly displaced supercells: 2 s on 4 vCPUs (Intel Xeon).", "r²SCAN+U single point, 32 runs (spin-polarised): from 66 s (160 atoms, 3 k-points) to 5.9 min (160 atoms, 16 k-points) on 16 vCPUs (AMD EPYC), summing to 64 min.", "PBEsol+U single point (32 atoms, 35 k-points, spin-polarised): 23 s on 4 vCPUs (AMD EPYC).", "PBEsol+U single point (32 atoms, 120 k-points, spin-polarised): 26 s on 16 vCPUs (AMD EPYC).", "PBEsol+U relaxation (32 atoms, 35 k-points, spin-polarised, 6 steps): 22 s on 16 vCPUs (AMD EPYC).", "PBEsol+U single point with band energies, 2 runs (32 atoms, 120 k-points, spin-polarised): 33 s (bands at 53 k-points) and 44 s (bands at 74 k-points) on 16 vCPUs (AMD EPYC).", "PBEsol+U DFPT permittivity and Born charges with their ground state (32 atoms, 64 k-points, further k-points of its own for the field's response, spin-polarised): 2.7 min on 16 vCPUs (AMD EPYC).", "phono3py and FourPhonon, phonon Boltzmann transport with three-phonon scattering and randomly sampled four-phonon processes, after a fit of force constants to given forces (8 atoms, 1,445 three-phonon q-points): 9.6 min on 16 vCPUs (AMD EPYC).", "Together these used 21 vCPU-hours."]}}